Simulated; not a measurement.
{"formula": "BaSi4O9", "space_group": "P-6c2", "property": "point defect", "of": {"defect": "F on O's site", "site": ["O", "6k", 0.4024, 0.2567, 0.25]}, "method": {"name": "HSE06 supercell at one k-point, with the atoms relaxed from where r²SCAN left them after a search in PBEsol, and corrected for its size, with r²SCAN's changes of energy in a larger supercell of 224 atoms", "program": "VASP 6.6.1, with our DFT code for the band gap and the permittivities, and pydefect 0.10.1 for the correction", "known_error": "Twenty donors' levels were 0.13 eV from measured ones on average, but the eight deeper than 0.1 eV were 0.3 off and the worst 1.2; those tests had no larger supercell and no relaxation in the hybrid."}, "notes": ["Only the nearest neighbours are listed, so longer bonds may be left out. An element's sites are numbered in the order in which the structure lists them.", "The remaining notes are on the crystal's structure and ground state.", "The gap in r²SCAN is typically 20 to 30% too narrow, by our tests."], "caution": "Some of these results are doubtful; see the notes after them.", "structure": {"cell": {"a": 6.511, "c": 9.376}, "sites": [["Ba", "2a", 0, 0, 0], ["Si", "2c", "1/3", "2/3", 0], ["Si", "6k", 0.4544, 0.0328, 0.25], ["O", "6k", 0.4024, 0.2567, 0.25], ["O", "12l", 0.1102, 0.4395, 0.107]], "relaxed_in": "r²SCAN", "starting_structure": "a calculated one from the Materials Project"}, "values": {"host_band_gap_eV": 6.19, "stable_charges": [1, -1], "transition_levels": [{"charges": "+1/-1", "above_valence_band_eV": 3.93, "below_conduction_band_eV": 2.25}]}, "ground_state": {"method": "r²SCAN", "program": "our DFT code", "energy_above_hull_meV_per_atom": 9, "magnetic_order": "none"}, "notes_on_the_results": {"notes": ["Charges from +1 to −1 were calculated, in a supercell of 84 atoms whose images lie 11.3 Å apart. There, at one mean-value k-point, away from Γ, VASP relaxed 20 defect structures with PBEsol, and then, with r²SCAN, the best at each charge that the defect held. A relaxation stops, often at its first step in the second functional, once it is predicted to gain under 4 meV more in the first or 8 meV in the second, and that gain is counted. One that runs out of steps may have up to 50 meV left. The size correction (after Kumagai and Oba) uses a static permittivity of 7.6 to 8.3 by axis. Each of two sites of O had its own search through the charges. The numbers here are for the site O1, on which the defect costs least in r²SCAN, to within 0.05 eV, at a charge of −1.", "VASP then relaxed the perfect cell and three of the defect's structures in HSE06, on the same lattice. The perfect cell's atoms moved by up to 0.01 Å, which gained 0.01 eV, and the defect's structures were given the same moves beforehand. The valence-band top is the perfect cell's highest level, moved by r²SCAN's step from its k-point to the true top, and the gap of 6.2 eV is HSE06's by our DFT code.", "With r²SCAN, VASP also relaxed the states that are stable or nearly so in a larger supercell, of 224 atoms whose images lie 14.7 Å apart, and corrected them likewise. That changed their energies by +0.01 eV at +1, 0.00 eV at 0 and −0.01 eV at −1. HSE06 wasn't run in that cell, and its energies at those charges are given the same changes.", "As the Fermi level rises through the gap, the defect's charge goes from +1 to −1. (+1/−1) lies 3.93 eV above the valence-band top and 2.25 eV below the conduction-band bottom. It takes more than one electron at once (negative U), and there the charge 0 lies 0.85 eV higher.", "Counting from the valence-band top, the study from r²SCAN's energies, in the same gap, has (+1/−1) at 3.91 eV.", "At a charge of +1, it has 2 Si at 1.73 to 1.85 Å, where O had 2 Si at 1.65 Å. At a charge of −1, it has 1 Si at 1.94 Å and 2 Ba at 2.54 Å, where O had 2 Si at 1.65 Å (of which 1 Si is now 2.86 Å away), and lies 1.5 Å off the site.", "The defect's own relaxation in HSE06 gained 0.01 eV at +1, 0.01 eV at 0 and 0.01 eV at −1.", "The levels on the other site are only for information, and are from r²SCAN's energies in the first supercell, counted from HSE06's valence-band top. On O2 it costs 1.26 eV less in mid-gap, and has (+1/−1) at 4.92 eV.", "HSE06 often makes so wide a gap too narrow, by a few tenths of an eV or, in the widest, by over 2 eV, so levels may lie further from one edge or both than is given, and one just inside the true gap may be missed."]}, "run_times": {"this_property": ["Our DFT code, r²SCAN single point (28 atoms, 48 k-points): 16 s on 4 vCPUs (Intel Xeon 6975P-C).", "Our DFT code, HSE06 single point with band energies (28 atoms, 18 k-points, bands at 2 k-points): 70 s on 16 vCPUs (AMD EPYC).", "Our DFT code, r²SCAN single point with band energies (28 atoms, 75 k-points, bands at 4 k-points): 17 s on 4 vCPUs (AMD EPYC).", "Our DFT code, r²SCAN DFPT Γ-point phonons, permittivity and Born charges with their ground state (28 atoms, 48 k-points, further k-points of its own for the field's response): 5 s on one H100 GPU.", "pydefect, finite-size charge corrections, 25 runs: 2 to 3 s each on 4 vCPUs, summing to 52 s.", "Its runs, timed or not, include those on the perfect crystal, and the semilocal search for the defect's structures."]}}